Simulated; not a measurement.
{"series": "MoH2Cp2* → MoH2(cyclo[CCHCHCHCH])(Cp)* + H* (Cp is cyclopentadienyl, C5H5), on the clean faces of conductors", "what_changes": "the face", "about": "These values are gathered from the members' own records, and the series may have further members that aren't given here. A pair of members is compared in the methods that have both. The methods disagree on it if two put it in opposite orders, each by more than any stated margin, and it's otherwise too close to tell if one is within that margin. Signs are counted likewise. A percentage is null where the mean size is within the margin. Agreement between methods doesn't show that they're right.", "quantities": [{"quantity": "the reaction's energy, in eV", "methods_and_checks": ["Plane-wave PAW DFT. rev-vdW-DF2 made the structures and vibrations, from starts that learned potentials proposed, and r²SCAN+rVV10, optB88-vdW and RPBE are single points on those structures. optB88-vdW is close kin to rev-vdW-DF2, so their agreement shows little, and RPBE has no dispersion, so it binds large fragments too weakly. A star marks what is adsorbed. Each fragment is alone in its cell on a clean face, where a film that grows is crowded and rough. Energies are electronic, with no zero-point energy unless they say so. Against 9 binding energies of H, O and small molecules on Ru, Rh and Ir, derived from measurements, the mean absolute error was 0.33 eV (29% of the mean size) in rev-vdW-DF2, 0.49 (43%) in r²SCAN+rVV10, 0.33 (29%) in optB88-vdW and 0.29 (25%) in RPBE. In rev-vdW-DF2, all of them were too strong. RPBE's error is mostly that of NH₃ and two alkanes, which it binds too weakly or not at all. In rev-vdW-DF2, 7 differences between them of over 0.2 eV (0.61 on average) were 25% off, and 100% had the right sign. So rev-vdW-DF2 missed our pass mark (0.2 eV and 25%, with differences under 50% off and 85% right in sign). Trends between faces are barely tested. No measured case had a halogen, a precursor or a large ligand, or was on Mo or a compound. In all 26 whole reactions that were checked against tabulated enthalpies (of metal halides, carbonyls and RuO₄), all four methods put the way from the gaseous precursor to the film too far uphill, by a mean 1.6 to 1.9 eV a molecule (47% to 57% of the mean size). Their spread doesn't show this error, and how it's shared among the steps is unknown."], "members": [{"member": "Mo(110)", "note": "MoH2Cp2* has a ring that lies on the slab, and holds its Mo by only one carbon, so it's well on the way to splitting. MoH2(cyclo[CCHCHCHCH])(Cp)* has a ring that lies on the slab, and holds its Mo by only one carbon, so it's well on the way to splitting.", "rev-vdW-DF2": -0.73, "r²SCAN+rVV10": -0.84, "optB88-vdW": -0.76, "RPBE": -0.92}, {"member": "Mo(111)", "note": "MoH2Cp2* has a ring that lies on the slab, and holds its Mo by only one carbon, so it's well on the way to splitting. MoH2(cyclo[CCHCHCHCH])(Cp)* has a ring that lies on the slab, and holds its Mo by only one carbon, so it's well on the way to splitting.", "rev-vdW-DF2": -0.31, "r²SCAN+rVV10": -0.39, "optB88-vdW": -0.38, "RPBE": -0.44}, {"member": "Mo(321)", "note": "MoH2Cp2* has a ring that lies on the slab, and holds its Mo by only one carbon, so it's well on the way to splitting. MoH2(cyclo[CCHCHCHCH])(Cp)* has a ring that lies on the slab, and holds its Mo by only one carbon, so it's well on the way to splitting.", "rev-vdW-DF2": -1.48, "r²SCAN+rVV10": -1.65, "optB88-vdW": -1.28, "RPBE": -0.88}, {"member": "Mo₃Si(110)", "rev-vdW-DF2": -1.09, "r²SCAN+rVV10": -1.18, "optB88-vdW": -1.03, "RPBE": -0.96}, {"member": "Mo₅Si₃(110)", "note": "MoH2Cp2* is taken as it lands from the gas, with no full bond from its Mo to the slab. A form with one may be much lower, and may be the one in which it lands on another face.", "rev-vdW-DF2": -0.93, "r²SCAN+rVV10": -0.9, "optB88-vdW": -0.79, "RPBE": -0.53}, {"member": "hexagonal MoSi₂(10-11)", "note": "MoH2Cp2* is taken as it lands from the gas, with no full bond from its Mo to the slab. A form with one may be much lower, and may be the one in which it lands on another face.", "rev-vdW-DF2": -1.47, "r²SCAN+rVV10": -1.73, "optB88-vdW": -1.26, "RPBE": -0.91}, {"member": "tetragonal MoSi₂(110)", "note": "MoH2(cyclo[CCHCHCHCH])(Cp)* has a ring that lies on the slab, and holds its Mo by only one carbon, so it's well on the way to splitting.", "rev-vdW-DF2": -0.8, "r²SCAN+rVV10": -0.79, "optB88-vdW": -0.66, "RPBE": -0.66}, {"member": "tetragonal MoSi₂(112)", "rev-vdW-DF2": -1.12, "r²SCAN+rVV10": -1.24, "optB88-vdW": -1.11, "RPBE": -0.62}, {"member": "β-Mo₂N(001)", "note": "MoH2Cp2* has a ring that lies on the slab, and holds its Mo by only one carbon, so it's well on the way to splitting. MoH2(cyclo[CCHCHCHCH])(Cp)* has a ring that lies on the slab, and holds its Mo by only one carbon, so it's well on the way to splitting.", "rev-vdW-DF2": -0.25, "r²SCAN+rVV10": -0.24, "optB88-vdW": -0.23, "RPBE": -0.18}], "agreement": {"margin": 0.05, "all methods but RPBE": {"on_each_member's_sign": {"agree": 9, "disagree": 0}, "on_each_pair's_order": {"agree": 32, "disagree": 1, "too_close_to_tell": 3}}, "all methods": {"on_each_member's_sign": {"agree": 9, "disagree": 0}, "on_each_pair's_order": {"agree": 24, "disagree": 6, "too_close_to_tell": 6}}, "r²SCAN+rVV10 against rev-vdW-DF2": {"on_each_member's_sign": {"agree": 9, "disagree": 0}, "on_each_pair's_order": {"agree": 33, "disagree": 0, "too_close_to_tell": 3}, "mean_difference": -0.0867, "mean_absolute_difference_as_percent_of_the_mean_size": 10.8, "mean_absolute_difference_in_changes_between_members_as_percent_of_their_mean_size": 21.0}, "optB88-vdW against rev-vdW-DF2": {"on_each_member's_sign": {"agree": 9, "disagree": 0}, "on_each_pair's_order": {"agree": 32, "disagree": 1, "too_close_to_tell": 3}, "mean_difference": 0.0756, "mean_absolute_difference_as_percent_of_the_mean_size": 10.8, "mean_absolute_difference_in_changes_between_members_as_percent_of_their_mean_size": 23.1}, "RPBE against rev-vdW-DF2": {"on_each_member's_sign": {"agree": 9, "disagree": 0}, "on_each_pair's_order": {"agree": 24, "disagree": 5, "too_close_to_tell": 7}, "mean_difference": 0.231, "mean_absolute_difference_as_percent_of_the_mean_size": 33.3, "mean_absolute_difference_in_changes_between_members_as_percent_of_their_mean_size": 67.2}}}, {"quantity": "the barrier, as the rise from the reactants to the highest of them, the top and the products, in eV", "methods_and_checks": ["Plane-wave PAW DFT. rev-vdW-DF2 made the structures and vibrations, from starts that learned potentials proposed, and r²SCAN+rVV10, optB88-vdW and RPBE are single points on those structures. optB88-vdW is close kin to rev-vdW-DF2, so their agreement shows little, and RPBE has no dispersion, so it binds large fragments too weakly. A star marks what is adsorbed. Each fragment is alone in its cell on a clean face, where a film that grows is crowded and rough. Energies are electronic, with no zero-point energy unless they say so. Against 15 barriers of small molecules on Ru, Rh, Ir and NiAl, derived from measurements (three are those of functionals that match molecular beams, one of them RPBE), the mean absolute error was 0.41 eV (46% of the mean size) in rev-vdW-DF2, 0.50 (55%) in r²SCAN+rVV10, 0.35 (39%) in optB88-vdW and 0.16 (18%) in RPBE. On average rev-vdW-DF2 put the 7 from the gas 0.56 eV (77%) too low, the 5 splittings on the surface 0.29 eV (31%) too low and the 3 recombinations 0.28 eV (22%) too high. In rev-vdW-DF2, 29 differences between them of over 0.2 eV (0.87 on average) were 58% off, and 86% had the right sign. So rev-vdW-DF2 missed our pass mark (0.2 eV and 25%, with differences under 50% off and 85% right in sign). RPBE met it. Trends between faces are barely tested. No measured case had a halogen, a precursor or a large ligand, or was on Mo or a silicide. In all 26 whole reactions that were checked against tabulated enthalpies (of metal halides, carbonyls and RuO₄), all four methods put the way from the gaseous precursor to the film too far uphill, by a mean 1.6 to 1.9 eV a molecule (47% to 57% of the mean size). Their spread doesn't show this error, and how it's shared among the steps is unknown."], "members": [{"member": "Mo(110)", "note": "MoH2Cp2* has a ring that lies on the slab, and holds its Mo by only one carbon, so it's well on the way to splitting. MoH2(cyclo[CCHCHCHCH])(Cp)* has a ring that lies on the slab, and holds its Mo by only one carbon, so it's well on the way to splitting. On PET-MAD the molecule broke as it landed in 19 of 64 tries, so it probably also has a faster way to split than this one.", "rev-vdW-DF2": 0.95, "r²SCAN+rVV10": 0.98, "optB88-vdW": 1.02, "RPBE": 1.01}, {"member": "Mo(111)", "note": "On the lowest proposed path DFT couldn't converge this step's saddle, so the barrier is only an estimate, which may be too high or too low. Further bonds part past its top. MoH2Cp2* has a ring that lies on the slab, and holds its Mo by only one carbon, so it's well on the way to splitting. MoH2(cyclo[CCHCHCHCH])(Cp)* has a ring that lies on the slab, and holds its Mo by only one carbon, so it's well on the way to splitting. On PET-MAD the molecule broke as it landed in 13 of 112 tries, so it probably also has a faster way to split than this one.", "r²SCAN+rVV10": 1.31, "optB88-vdW": 1.24, "RPBE": 1.16}, {"member": "Mo(321)", "note": "MoH2Cp2* has a ring that lies on the slab, and holds its Mo by only one carbon, so it's well on the way to splitting. MoH2(cyclo[CCHCHCHCH])(Cp)* has a ring that lies on the slab, and holds its Mo by only one carbon, so it's well on the way to splitting. On PET-MAD the molecule broke as it landed in 18 of 112 tries, so it probably also has a faster way to split than this one.", "rev-vdW-DF2": 0.39, "r²SCAN+rVV10": 0.44, "optB88-vdW": 0.57, "RPBE": 0.81}, {"member": "Mo₃Si(110)", "rev-vdW-DF2": 0.2, "r²SCAN+rVV10": 0.2, "optB88-vdW": 0.3, "RPBE": 0.29}, {"member": "Mo₅Si₃(110)", "note": "MoH2Cp2* is taken as it lands from the gas, with no full bond from its Mo to the slab. A form with one may be much lower, and may be the one in which it lands on another face. On a rigid slab the saddle has no imaginary mode, so its lowest one is left out of the rates.", "rev-vdW-DF2": 0.76, "r²SCAN+rVV10": 0.82, "optB88-vdW": 0.89, "RPBE": 0.91}, {"member": "hexagonal MoSi₂(10-11)", "note": "MoH2Cp2* is taken as it lands from the gas, with no full bond from its Mo to the slab. A form with one may be much lower, and may be the one in which it lands on another face.", "rev-vdW-DF2": 0.87, "r²SCAN+rVV10": 0.79, "optB88-vdW": 1.03, "RPBE": 1.31}, {"member": "tetragonal MoSi₂(110)", "note": "MoH2(cyclo[CCHCHCHCH])(Cp)* has a ring that lies on the slab, and holds its Mo by only one carbon, so it's well on the way to splitting.", "rev-vdW-DF2": 0.43, "r²SCAN+rVV10": 0.52, "optB88-vdW": 0.53, "RPBE": 0.61}, {"member": "tetragonal MoSi₂(112)", "note": "The top moves an atom of the slab by 0.78 Å, so it doesn't simply lie on the face as that was cut. ", "rev-vdW-DF2": 1.29, "r²SCAN+rVV10": 1.29, "optB88-vdW": 1.3, "RPBE": 1.61}, {"member": "β-Mo₂N(001)", "note": "MoH2Cp2* has a ring that lies on the slab, and holds its Mo by only one carbon, so it's well on the way to splitting. MoH2(cyclo[CCHCHCHCH])(Cp)* has a ring that lies on the slab, and holds its Mo by only one carbon, so it's well on the way to splitting. On PET-MAD the molecule broke as it landed in 15 of 112 tries, so it probably also has a faster way to split than this one.", "rev-vdW-DF2": 0.48, "r²SCAN+rVV10": 0.53, "optB88-vdW": 0.55, "RPBE": 0.65}]}]}